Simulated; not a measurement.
{"formula": "Ca2BiF", "space_group": "P2_1/c", "property": "point defect", "of": {"defect": "Bi vacancy"}, "method": {"name": "r²SCAN+rVV10 supercell at one k-point, searched from several starting structures in PBEsol, corrected for its size, and set against HSE06's band edges", "program": "VASP 6.6.1, with our DFT code for the band edges and the permittivity, and pydefect 0.10.1 for the correction", "known_error": "Seven anion vacancies' levels were 0.6 eV from measured ones on average; formation energies were 0.5 eV off for Schottky and Frenkel pairs, nearly all in halides, and a like calculation of neutral oxygen vacancies was 0.8 eV off."}, "notes": ["Charges from +3 to −1 were calculated, in a supercell of 48 atoms whose images lie 9.7 Å apart. There, at one mean-value k-point, away from Γ, VASP relaxed eleven defect structures with PBEsol, and then, with r²SCAN+rVV10, the best at each charge that the defect held. A relaxation stops, often at its first step in the second functional, once it is predicted to gain under 4 meV more in the first or 8 meV in the second, and that gain is counted. One that runs out of steps may have up to 50 meV left. The size correction (after Kumagai and Oba) uses a static permittivity of 13 to 29 by axis.", "F₂ is taken as no richer than at 1000 K and 1 bar, and all else is at 0 K.", "The remaining notes are on the crystal's structure and ground state.", "Without spin–orbit coupling, the gap in r²SCAN+rVV10 of a compound of Pb, Bi or Po can be far wider than the real one, as it is in PbTe and Bi₂Te₃.", "With spin–orbit coupling a gap in r²SCAN+rVV10 is usually too narrow, so it needn't be nearer the real one than the gap without."], "values": {"host_band_gap_eV": 1.56, "stable_charges": [2, 1, 0], "transition_levels": [{"charges": "+2/+1", "above_valence_band_eV": 0.44, "below_conduction_band_eV": 1.12}, {"charges": "+1/0", "above_valence_band_eV": 1.3, "below_conduction_band_eV": 0.26}], "formation_energy_with_fermi_level_at_valence_band_top_eV": {"+3": 0.43, "+2": 0.21, "+1": 0.66, "0": 1.95, "-1": 3.6}, "formation_energy_with_fermi_level_in_mid_gap_eV": 1.44, "growth_for_these_energies": {"favours_the_defect": "most", "chemical_potentials_from_elements_at_0_K_eV": {"Bi": -1.96}, "in_equilibrium_with": ["the phases into which the crystal would decompose, in its place", "solid CaF₂ from the Materials Project", "solid Ca₅Bi₃F (structure by analogy)", "solid Ca₅Bi₃ from the Materials Project"]}, "opposite_growth": {"chemical_potentials_from_elements_at_0_K_eV": {"Bi": -0.63}, "in_equilibrium_with": ["the phases into which the crystal would decompose, in its place", "solid CaF₂ from the Materials Project", "solid Ca₅Bi₃F (structure by analogy)", "solid Ca₂BiF₂ from Alexandria"], "adds_to_formation_energy_eV": 1.33}, "unpaired_electrons": {"+2": 1, "+1": 0, "0": 1}, "capture_of_a_carrier": {"charge_before": 2, "captures": "electron", "zero_phonon_line_eV": 1.12, "relaxation_energy_eV": 0.35, "mean_phonon_energy_meV": 26, "huang_rhys_factor": 13.6, "classical_barrier_to_nonradiative_capture_eV": 0.43, "emission_peak_if_radiative_eV": 0.77, "emission_width_at_300_K_eV": 0.33}}, "structure": {"cell": {"a": 9.001, "b": 6.67, "c": 7.064, "beta": 101.91}, "sites": [["Ca", "4e", 0.0428, 0.2398, 0.3807], ["Ca", "4e", 0.3574, 0.5064, 0.2185], ["Bi", "4e", 0.2821, 0.5113, 0.688], ["F", "4e", 0.0993, 0.0449, 0.6561]], "relaxed_in": "r²SCAN+rVV10", "starting_structure": "a calculated one from the Alexandria database"}, "ground_state": {"method": "r²SCAN+rVV10", "program": "our DFT code", "energy_above_hull_meV_per_atom": 18, "magnetic_order": "none"}, "notes_on_the_results": {"notes": ["Aligned by the mean electrostatic potential, HSE06's valence-band top lies 0.11 eV below r²SCAN+rVV10's, and its conduction-band bottom level with r²SCAN+rVV10's, whose gap is 1.45 eV with the supercell's settings. These values leave out spin–orbit coupling, which narrows the ground state's gap by 0.42 eV. Unless it is said below, a deep level stays put while those edges move, so its depth changes by that edge's shift.", "No negative state was found to be stable in the gap (though the crossing (0/−1) lies only 0.09 eV inside the conduction band).", "At a charge of +2, with one unpaired electron and 47% of the atoms' spin on two Bi and three Ca, its 8 nearest Ca (at first 3.18 to 3.67 Å away) move by up to 0.4 Å outwards, and its 3 nearest F (at first 3.50 to 3.82 Å away) move about 0.1 Å inwards. At a charge of +1, its 8 nearest Ca (at first 3.18 to 3.67 Å away) move by up to 0.3 Å outwards and 0.1 Å inwards, and its 3 nearest F (at first 3.50 to 3.82 Å away) move about 0.05 Å inwards. At a charge of 0, with one unpaired electron and 34% of the atoms' spin on two Ca, its 8 nearest Ca (at first 3.18 to 3.67 Å away) move by up to 0.2 Å outwards and 0.1 Å inwards, and its 3 nearest F (at first 3.50 to 3.82 Å away) move about 0.05 Å inwards.", "These energies put the crystal 18 meV per atom above its competing phases of other formulas, which is within the functional's error, so it is taken as level with them, which narrows the chemical potentials' range or fixes them.", "At a charge of +2 the defect can capture an electron from the conduction-band bottom, which frees 1.12 eV. The atoms then move, by 2.5 amu^½ Å in mass-weighted distance, and give 0.35 eV to phonons, so the emission peaks at 0.77 eV. Of that relaxation, 0.15 eV is the correction for the cell's size, mostly for the ions' polarisation beyond it. The motion and its forces are only those within the cell. By the forces that set off that motion, the phonons' mean energy is 26 meV, and so the Huang–Rhys factor is 14. That makes the band 0.22 eV wide at half its height in the cold, and 0.33 eV at 300 K. The two states' parabolas cross 0.43 eV up, which is the classical barrier to capture without light. Any error in HSE06's gap passes into these energies. Stiff modes rule the phonons' mean energy, so the Huang–Rhys factor is a lower bound. In our tests in GaN, this method's emission peaks were 0.15 to 0.9 eV too low."]}, "run_times": {"this_property": ["Our DFT code, r²SCAN single point (16 atoms, 24 k-points): 14 s on 4 vCPUs (AMD EPYC).", "Our DFT code, r²SCAN single point (16 atoms, 90 k-points): 11 s on 16 vCPUs (AMD EPYC).", "Our DFT code, r²SCAN single point with band energies (16 atoms, 24 k-points, bands at 74 k-points): 17 s on 16 vCPUs (AMD EPYC).", "Our DFT code, r²SCAN single point with band energies, 3 runs (16 atoms): from 17 s (24 k-points, bands at 10 k-points) to 24 s (24 k-points, bands at 22 k-points) on 4 vCPUs (AMD EPYC), summing to 62 s.", "Our DFT code, HSE06 single point with band energies (16 atoms, 40 k-points, bands at 2 k-points): 2.1 min on 32 vCPUs (AMD EPYC).", "Our DFT code, r²SCAN DFPT Γ-point phonons, permittivity and Born charges with their ground state (16 atoms, 36 k-points, 100-point k-mesh for the density and further k-points of its own for the field's response): 2.0 min on 16 vCPUs (AMD EPYC).", "pydefect, finite-size charge corrections, 15 runs: 2 to 3 s each on 4 vCPUs, summing to 37 s.", "Its runs, timed or not, include those on the perfect crystal, and any on an element, but not those behind its hull of competing phases."]}}